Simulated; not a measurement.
{"formula": "DyRh2Zn20", "space_group": "Fd-3m", "property": "relaxed structure and formation energy", "method": {"name": "r²SCAN", "program": "our DFT code", "known_error": "On compounds of trivalent lanthanides with 4f in the core in our tests, it missed measured volumes by 1.5% and five formation enthalpies by 0.1 eV per atom on average. Its competing phases and elements may have used any of our builds. Put on one zero, their energies agreed within 0.13 meV per atom in nine of ten, but about one magnetic run in fifty ended in another state."}, "notes": ["A learned potential took the relaxation's first steps, and DFT finished it. No distortion of lower symmetry was looked for, except any that an order of spins or orbitals brings, so the crystal may be unstable against one.", "The hull is built from a list of measured and predicted phases of these elements, in the same method. Most of those were relaxed by a learned potential and then loosely by DFT, which in a few left the potential's cell as it was.", "The states at the Fermi level are averaged over about 0.1 eV.", "A label such as Zn1 counts that element's sites, in the structure's order.", "Our list of phases has no other structure of this formula, so none was compared.", "Dy is calculated as trivalent, with its 4f electrons held in the core, so their moment and levels are left out. Its PAW file is pslibrary's, regenerated with an added f projector that was set by agreement with VASP.", "Holding 4f in the core leaves false steps in formation energy from one lanthanide to the next. The energy above the hull mostly cancels these steps. A frozen 4f shell overstates the lanthanides' contraction."], "structure": {"origin_choice": 2, "cell": {"a": 14.018}, "sites": [["Dy", "8a", 0.125, 0.125, 0.125], ["Rh", "16d", 0.5, 0.5, 0.5], ["Zn", "16c", 0, 0, 0], ["Zn", "48f", 0.4869, 0.125, 0.125], ["Zn", "96g", 0.0598, 0.0598, 0.3236]], "relaxed_in": "r²SCAN", "before_relaxation": {"source": "a calculated one from the Materials Project", "space_group": "Fd-3m", "origin_choice": 2, "cell": {"a": 14.48}, "sites": [["Dy", "8a", 0.125, 0.125, 0.125], ["Rh", "16d", 0.5, 0.5, 0.5], ["Zn", "16c", 0, 0, 0], ["Zn", "48f", 0.4871, 0.125, 0.125], ["Zn", "96g", 0.0598, 0.0598, 0.3238]]}}, "values": {"formation_energy_eV_per_atom": -0.273, "energy_above_hull_meV_per_atom": 1, "band_gap_eV": 0.0, "states_at_fermi_level_per_eV_per_atom": 0.24, "unenhanced_sommerfeld_coefficient_mJ_per_K2_per_mol_of_atoms": 0.56, "density_g_per_cm3": 8.08, "volume_Å3_per_atom": 14.97, "magnetic_order_without_4f_moments": "none", "dimensions_of_bonding": 3, "is_polar": false, "nearest_neighbours_Å": {"Rh–Zn": 2.48, "Zn–Zn": 2.58, "Dy–Zn": 3.04}, "neighbours": {"Dy": "16 Zn (4 at 3.04 and 12 at 3.07 Å)", "Rh": "12 Zn (6 at 2.48 and 6 at 2.74 Å) [icosahedron]", "Zn1": "12 Zn at 2.98 Å and 2 Dy at 3.04 Å", "Zn2": "2 Rh at 2.48 Å and 10 Zn (2 at 2.63, 4 at 2.74 and 4 at 2.77 Å)", "Zn3": "10 Zn at 2.58 to 2.98 Å, 1 Rh at 2.74 Å and 1 Dy at 3.07 Å"}, "lowest_mixture_of_other_formulas": [{"formula": "Rh2Zn11", "space_group": "I-43m", "share_of_atoms": 0.546, "formation_energy_eV_per_atom": -0.275, "structure_is_from": "the Materials Project"}, {"formula": "Dy2Zn17", "space_group": "R-3m", "share_of_atoms": 0.413, "formation_energy_eV_per_atom": -0.286, "structure_is_from": "the Materials Project"}, {"formula": "RhZn13", "space_group": "C2/m", "share_of_atoms": 0.041, "formation_energy_eV_per_atom": -0.144, "structure_is_from": "the Materials Project"}], "energy_above_that_mixture_meV_per_atom": 1}, "notes_on_the_results": {"notes": ["The formation energy is relative to hcp Dy (taken without spin, though weak 5d moments would lower that metal by about 20 meV per atom in r²SCAN with 4f frozen), fcc Rh and hcp Zn.", "The relaxed crystal is itself among the listed phases, one from the Materials Project, and the Materials Project or the COD lists a sample in its space group.", "No lower state came from starting with parallel or opposed spins."]}, "run_times": {"relaxation_and_ground_state": ["The learned potential PET-OMat, first guess at the structure, which DFT may not use (46 atoms): 10 s on 4 vCPUs (Intel Xeon).", "Our DFT code, r²SCAN single point (46 atoms, 16 k-points, spin-polarised): 42 s on 4 vCPUs (Intel Xeon).", "Our DFT code, r²SCAN single point, 7 runs: from 10 s (46 atoms, 5×5×5 k-mesh) to 2.3 min (92 atoms, 32 k-points, spin-polarised, light settings) on 16 vCPUs, summing to 4.8 min.", "Our DFT code, r²SCAN relaxation (46 atoms, 4×4×4 k-mesh, 5 steps): 36 s on 16 vCPUs (Intel Xeon).", "Our DFT code, r²SCAN single point with band energies (46 atoms, 4×4×4 k-mesh, bands at 32 k-points): 38 s on 16 vCPUs (Intel Xeon).", "Together these used 99 vCPU-minutes."]}}